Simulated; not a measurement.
{"formula": "Cu3Sn", "space_group": "I4/mmm", "property": "plasma frequency and Fermi velocity", "method": {"name": "r²SCAN", "program": "The DFT code and BoltzTraP2 26.3.1", "known_error": "In our tests on 28 metals, its plasma frequencies missed the measured ones by 13% in the median and were mostly too high, most of all in the magnets Fe and FeSn, at 1.7 and 2.6 times the measured."}, "notes": ["BoltzTraP2 interpolated the bands from 16913 irreducible k-points. The sums over the Fermi surface are at 300 K, without spin–orbit coupling. The plasma frequency is Drude's, unscreened. All electrons are taken to have one mean free path λ, which isn't calculated. Correlations that make electrons heavier are left out.", "The remaining notes are on the crystal's structure and ground state.", "r²SCAN puts grey tin, the reference for Sn, about 0.1 eV per atom too far below white tin, the metal (against the real difference in Mehl et al., arXiv:2010.07168). So a metal's formation energy can be about 0.1 eV too high for each Sn atom, as our fit to measured intermetallics also finds, with a wide scatter. That changes its energy above the hull only where elemental Sn is a competing phase."], "caution": "The crystal's structure or ground state is in some doubt; see the notes after the results.", "structure": {"cell": {"a": 3.851, "c": 7.552}, "sites": [["Cu", "2a", 0, 0, 0], ["Cu", "4d", 0, 0.5, 0.25], ["Sn", "2b", 0, 0, 0.5]], "relaxed_in": "r²SCAN", "starting_structure": "a calculated one from the Alexandria database"}, "values": {"plasma_frequency_eV": 7.62, "rms_fermi_velocity_1e5_m_per_s": 11.1, "resistivity_times_mean_free_path_1e-16_ohm_m2": 9.89, "lowest_plasma_frequency_eV": 7.46, "highest_plasma_frequency_eV": 7.7, "resistivity_times_mean_free_path_along_best_axis_1e-16_ohm_m2": 9.75, "resistivity_times_mean_free_path_along_worst_axis_1e-16_ohm_m2": 10.2}, "ground_state": {"method": "r²SCAN", "program": "dft", "energy_above_hull_meV_per_atom": 68, "magnetic_order": "none"}, "notes_on_the_results": {"notes": ["The plasma frequency is 7.70 eV in the ab plane and 7.46 along c, with a root mean square of 7.62. On their own k-mesh, these sums have 0.25 states per eV and atom at the Fermi level.", "The resistivity times λ is 9.75 × 10⁻¹⁶ Ω m² in the ab plane and 10.2 along c, with a harmonic mean of 9.89.", "The remaining notes are on the crystal's structure and ground state.", "Another structure of this formula, one from the Materials Project in space group P6_3/mmc, lies 41 meV per atom below the crystal."]}, "run_times": {"this_property": ["r²SCAN single point with band energies, 8 runs (4 atoms, 800 k-points): from 8 s (bands at 320 k-points) to 16 s (bands at 851 k-points) on 4 vCPUs (AMD EPYC), summing to 89 s.", "r²SCAN single point with band energies, 14 runs (4 atoms, 800 k-points): from 8 s (bands at 1,021 k-points) to 14 s (bands at 1,879 k-points) on 16 vCPUs (AMD EPYC), summing to 2.3 min.", "BoltzTraP2, band interpolation and Boltzmann transport, 4 runs (4 atoms, 4 bands): from 10 s (301 irreducible k-points) to 39 s (2,041 irreducible k-points) on 4 vCPUs (AMD EPYC), summing to 73 s.", "BoltzTraP2, band interpolation and Boltzmann transport, 2 runs (4 atoms, 4 bands): 2.7 min (5,517 irreducible k-points) and 28 min (16,913 irreducible k-points) on 32 vCPUs.", "Together these used 17 vCPU-hours."]}}